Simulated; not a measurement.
{"material": "amorphous SiO₂/largely crystalline HfO₂ with an oxide layer of 50% Ge and 50% Sr", "family": "dipole layers between amorphous silica and largely crystalline hafnia", "design": {"dopant": "Ge", "codopant": "Sr", "share": 50}, "added_cations_1e14_per_cm2": {"Ge": 3.63, "Sr": 3.63}, "method": "Learned potentials made this structure. NEP89 quenched the two films, and PET-MAD relaxed them, and then, with every mass set to 25 u, melted the middle of the stack at 5000 K, held it at 3200 K for 4.5 ps, cooled it to 1400 K in 9 ps and then to 100 K, and relaxed it. r²SCAN at 500 eV (PAW, Γ point, dipole correction) then relaxed it for up to 12 steps, towards 0.12 eV/Å. Atoms tagged 0 stayed where the potentials put them, and those tagged 2 moved as one body. The undoped stacks' and crystalline oxides' values were calculated beforehand in the DFT code, with the same PAW files. A threshold shift is the vacuum step of a blank, which is the same stack with a layer of HfO₂, less this stack's.", "check_against_measurements": "This method missed its check: for six elements, differences between mean shifts were 0.32 V off, where 0.25 was allowed and predicting no change gives 0.44. That supports a large change's direction, and not its size. The other quantities are unchecked. No measured shift was compared for Ge. Measured with Sr alone, in other stacks: the most negative of five caps of unknown dose (Kirsch et al., Applied Physics Letters, 2008), whose shifts were 0.25 to 0.6 V in size (Sivasubramani et al., VLSI Symposium 2007).", "limits": "There is no silicon channel, gate metal or fixed charge, and the layer was put at the interface by hand. The potentials have no explicit long-range electrostatics. PET-MAD's energies favour large dipoles more than r²SCAN's do, so it probably exaggerates differences between layers. The slab's free faces can set its gap. The melt's height is fixed by an assumed volume for each oxide, which the added thickness mostly repeats.", "note": "This is one small glass. Its step scatters from glass to glass by 0.6 to 1.2 V, depending on the layer, so only the mean of many is a prediction. A state's shares are as the DFT code divides it among the atoms, and another division would give other shares.", "zero_of_the_shifts": "The blank only adds HfO₂ to HfO₂, which should shift nothing, yet its vacuum step lies 0.26 ± 0.05 V from that of the stack with no layer, for an unknown cause. So the zero of these shifts is unsure by about that much, and those from the blank were mostly more negative than the measured ones.", "threshold_shift_of_all_cells_V": {"mean": -0.64, "standard_error": 0.074, "cells": 128, "mean_from_the_stack_with_no_layer": -0.375}, "r2SCAN": {"vacuum_step_hafnia_less_silica_eV": -0.476, "slab_gap_eV": 3.61, "highest_filled_state_shares": {"Si": 0.0, "O": 0.95, "Hf": 0.04, "Sr": 0.0, "Ge": 0.01}, "lowest_empty_state_shares": {"Si": 0.15, "O": 0.6, "Hf": 0.01, "Sr": 0.01, "Ge": 0.23}, "threshold_shift_V": -1.13, "largest_force_left_eV_per_angstrom": 0.091, "dopants": {"Ge": {"effective_coordination_number": 3.89, "oxygen_bond_angstrom": 1.746, "share_of_its_oxygens_on_Si": 0.47, "share_of_its_oxygens_on_Hf": 0.47}, "Sr": {"effective_coordination_number": 5.18, "oxygen_bond_angstrom": 2.496, "share_of_its_oxygens_on_Si": 0.45, "share_of_its_oxygens_on_Hf": 0.75}}, "Si_O_Si_bridges": 40, "oxygens_on_one_Si": 15, "O_O_bonds": 0}, "structure_from_the_learned_potentials": {"cell_angstrom": [10.5, 10.5, 29.0], "elements": "Si Si O O Si O O Si O Si Si Si O O O O Si Si O O O O Si O O O O O Si O Si O O O O O Si O Si O Si O O O O O O O O O Si O Si Si Si Si O Si O O O O O Si Si O O O O O O Si O Hf O Hf O O O O O O O O O Hf O Hf Hf O O O O O O Hf Hf O Hf Hf O O O O O O Hf Hf O Hf Hf Hf O O Hf O Hf O O Hf O Hf O O Hf Hf O Hf O O O O O O Hf O O O O Hf O Hf O O O Sr Ge O O O O O O Sr Sr O O Ge Sr O Ge O Ge O", "tags": "01100001000110100010110101011010010101101011100000010111000111101101010122212111112121121221121211112112222111212221222222221211222111221122111111111111111111111111", "positions_angstrom": [[4.136, 7.156, 6.25], [9.116, 9.313, 12.331], [1.784, 3.797, 15.305], [8.192, 3.64, 8.568], [0.783, 10.255, 5.902], [3.46, 0.611, 8.934], [5.888, 6.121, 8.468], [2.708, 5.406, 12.454], [10.328, 5.417, 7.846], [1.398, 2.364, 6.395], [1.23, 7.497, 5.821], [6.361, 9.117, 11.351], [9.052, 7.738, 11.882], [1.045, 3.868, 5.971], [2.281, 3.183, 9.372], [9.166, 0.664, 8.767], [3.33, 0.616, 7.326], [4.938, 7.411, 8.865], [5.99, 8.77, 12.841], [4.761, 0.127, 6.787], [10.424, 9.978, 11.771], [6.094, 6.755, 16.261], [5.347, 4.935, 7.446], [5.14, 10.118, 10.845], [4.253, 4.158, 8.355], [7.831, 10.094, 11.121], [7.31, 9.97, 7.003], [1.439, 6.511, 9.687], [8.399, 6.986, 10.597], [4.71, 5.647, 6.13], [7.956, 0.908, 9.957], [0.608, 2.029, 7.776], [0.932, 1.259, 5.266], [1.06, 1.035, 10.202], [3.703, 7.352, 7.808], [3.464, 4.671, 11.158], [5.804, 9.42, 7.071], [4.612, 2.401, 10.389], [6.075, 5.237, 15.725], [8.168, 1.87, 6.621], [0.919, 2.376, 9.362], [9.794, 10.191, 6.498], [8.669, 9.585, 13.781], [6.466, 0.979, 9.253], [2.372, 6.976, 12.008], [0.265, 6.257, 5.377], [1.03, 7.616, 7.45], [5.348, 8.243, 6.003], [2.071, 10.156, 6.92], [5.714, 8.797, 8.575], [7.937, 3.423, 6.994], [10.464, 3.472, 10.103], [8.584, 0.428, 7.245], [1.417, 10.331, 11.22], [3.702, 3.672, 9.854], [2.438, 7.515, 10.471], [6.418, 3.913, 6.818], [10.377, 4.962, 6.284], [2.784, 7.264, 5.393], [4.074, 7.426, 10.238], [1.894, 9.012, 10.33], [8.187, 2.243, 10.862], [6.86, 4.997, 14.253], [0.256, 6.779, 8.615], [4.878, 0.89, 9.831], [6.905, 7.74, 10.544], [2.973, 2.084, 6.697], [9.38, 7.322, 9.319], [0.846, 8.879, 5.05], [8.326, 5.35, 10.806], [8.918, 4.305, 6.04], [0.74, 4.726, 14.436], [3.646, 0.307, 23.885], [10.266, 7.304, 22.422], [6.132, 2.055, 22.122], [8.794, 5.606, 19.839], [6.13, 5.554, 22.129], [9.956, 7.275, 20.31], [7.494, 0.334, 19.944], [10.058, 3.838, 20.337], [4.669, 4.424, 15.9], [7.157, 4.207, 16.504], [0.881, 9.053, 22.13], [4.811, 5.502, 18.392], [0.878, 5.555, 22.135], [8.642, 8.982, 19.835], [1.029, 6.149, 15.173], [2.353, 2.055, 23.514], [3.309, 9.066, 19.895], [8.894, 3.803, 23.89], [8.855, 2.06, 21.926], [4.769, 7.368, 20.233], [10.024, 0.379, 20.25], [3.608, 2.062, 21.93], [4.835, 2.038, 18.203], [10.266, 3.804, 22.419], [2.943, 5.57, 15.835], [7.07, 8.944, 18.279], [0.817, 3.824, 18.616], [8.7, 2.06, 19.865], [6.131, 9.054, 22.126], [2.07, 2.133, 18.059], [2.19, 0.218, 19.758], [3.606, 9.052, 21.933], [3.644, 3.804, 23.888], [8.852, 5.554, 21.933], [2.352, 5.553, 23.518], [0.504, 0.375, 18.311], [4.751, 0.28, 20.2], [6.113, 7.178, 18.633], [2.352, 9.053, 23.517], [6.103, 0.279, 18.506], [8.894, 0.307, 23.88], [8.893, 7.304, 23.892], [7.601, 9.053, 23.514], [9.943, 9.148, 18.376], [10.269, 0.305, 22.413], [6.453, 3.803, 23.94], [3.603, 5.554, 21.932], [7.603, 2.055, 23.51], [3.643, 7.304, 23.887], [5.019, 0.305, 22.415], [6.456, 0.306, 23.94], [1.203, 3.803, 23.946], [3.381, 2.03, 19.713], [7.601, 5.553, 23.517], [4.794, 3.708, 20.222], [6.144, 3.827, 18.641], [1.206, 0.305, 23.94], [1.203, 7.306, 23.95], [6.453, 7.305, 23.942], [2.265, 3.848, 20.032], [2.323, 7.387, 19.487], [4.019, 10.172, 15.398], [5.015, 3.804, 22.414], [8.855, 9.05, 21.932], [7.501, 3.703, 20.071], [2.243, 5.205, 17.788], [0.881, 2.056, 22.126], [5.016, 7.302, 22.416], [10.006, 5.308, 18.23], [3.336, 5.611, 19.709], [7.474, 7.309, 20.134], [3.187, 7.548, 16.101], [6.672, 0.304, 16.45], [0.671, 7.305, 17.557], [3.385, 9.189, 16.648], [7.27, 5.571, 18.483], [10.064, 2.236, 18.403], [4.465, 9.173, 18.096], [1.834, 9.686, 17.236], [8.035, 2.182, 14.943], [2.446, 0.069, 12.378], [6.929, 8.819, 15.112], [3.583, 8.811, 13.371], [9.678, 0.553, 16.605], [9.657, 4.38, 14.482], [8.073, 3.903, 14.96], [3.452, 2.083, 16.002], [3.546, 5.631, 13.804], [8.781, 3.778, 10.161], [1.268, 4.715, 12.867], [8.141, 1.271, 16.469], [7.462, 2.039, 18.051]]}, "structure_after_r2SCAN": {"cell_angstrom": [10.5, 10.5, 29.0], "elements": "Si Si O O Si O O Si O Si Si Si O O O O Si Si O O O O Si O O O O O Si O Si O O O O O Si O Si O Si O O O O O O O O O Si O Si Si Si Si O Si O O O O O Si Si O O O O O O Si O Hf O Hf O O O O O O O O O Hf O Hf Hf O O O O O O Hf Hf O Hf Hf O O O O O O Hf Hf O Hf Hf Hf O O Hf O Hf O O Hf O Hf O O Hf Hf O Hf O O O O O O Hf O O O O Hf O Hf O O O Sr Ge O O O O O O Sr Sr O O Ge Sr O Ge O Ge O", "tags": "01100001000110100010110101011010010101101011100000010111000111101101010122212111112121121221121211112112222111212221222222221211222111221122111111111111111111111111", "positions_angstrom": [[4.136, 7.156, 6.25], [9.159, 9.327, 12.234], [2.835, 3.678, 15.324], [8.192, 3.64, 8.568], [0.783, 10.255, 5.902], [3.46, 0.611, 8.934], [5.888, 6.121, 8.468], [3.058, 5.428, 12.434], [10.328, 5.417, 7.846], [1.398, 2.364, 6.395], [1.23, 7.497, 5.821], [6.382, 9.09, 11.291], [9.032, 7.737, 11.855], [1.045, 3.868, 5.971], [2.278, 3.239, 9.396], [9.166, 0.664, 8.767], [3.33, 0.616, 7.326], [4.938, 7.411, 8.865], [6.074, 8.709, 12.776], [4.761, 0.127, 6.787], [10.413, 9.964, 11.552], [7.233, 6.515, 16.23], [5.347, 4.935, 7.446], [5.155, 10.103, 10.83], [4.253, 4.158, 8.355], [7.833, 10.075, 11.063], [7.31, 9.97, 7.003], [1.433, 6.484, 9.691], [8.4, 6.974, 10.571], [4.71, 5.647, 6.13], [7.947, 0.9, 9.941], [0.608, 2.029, 7.776], [0.932, 1.259, 5.266], [1.183, 1.032, 10.187], [3.703, 7.352, 7.808], [3.663, 4.72, 11.07], [5.804, 9.42, 7.071], [4.615, 2.375, 10.38], [7.087, 5.043, 15.62], [8.168, 1.87, 6.621], [0.951, 2.37, 9.371], [9.794, 10.191, 6.498], [8.814, 9.663, 13.693], [6.462, 0.97, 9.226], [2.443, 6.927, 12.016], [0.265, 6.257, 5.377], [1.03, 7.616, 7.45], [5.348, 8.243, 6.003], [2.071, 10.156, 6.92], [5.714, 8.797, 8.575], [7.937, 3.423, 6.994], [10.451, 3.408, 10.128], [8.584, 0.428, 7.245], [1.462, 10.275, 11.173], [3.738, 3.66, 9.836], [2.449, 7.474, 10.481], [6.418, 3.913, 6.818], [10.377, 4.962, 6.284], [2.784, 7.264, 5.393], [4.088, 7.42, 10.233], [1.91, 8.962, 10.264], [8.15, 2.233, 10.851], [8.008, 4.779, 14.236], [0.256, 6.779, 8.615], [4.883, 0.871, 9.823], [6.915, 7.718, 10.473], [2.973, 2.084, 6.697], [9.382, 7.33, 9.299], [0.846, 8.879, 5.05], [8.35, 5.343, 10.78], [8.918, 4.305, 6.04], [1.614, 4.551, 14.677], [4.902, 0.03, 23.785], [11.522, 7.028, 22.321], [7.388, 1.778, 22.021], [10.026, 5.293, 19.742], [7.386, 5.277, 22.028], [11.191, 7.006, 20.168], [8.713, 0.088, 19.89], [11.324, 3.547, 20.231], [5.611, 4.409, 15.49], [7.884, 3.806, 16.434], [2.136, 8.776, 22.029], [6.047, 5.161, 18.265], [2.134, 5.279, 22.035], [9.778, 8.702, 19.772], [1.946, 6.019, 15.312], [3.609, 1.779, 23.413], [4.545, 8.805, 19.814], [10.15, 3.527, 23.79], [10.111, 1.783, 21.826], [6.009, 7.074, 20.096], [11.271, 0.128, 20.156], [4.864, 1.785, 21.829], [6.036, 1.79, 18.122], [11.521, 3.528, 22.318], [3.937, 5.516, 15.718], [8.164, 8.668, 18.308], [2.051, 3.553, 18.498], [9.941, 1.787, 19.769], [7.386, 8.777, 22.026], [3.298, 1.874, 17.943], [3.409, -0.074, 19.593], [4.862, 8.776, 21.833], [4.9, 3.528, 23.788], [10.108, 5.277, 21.833], [3.608, 5.277, 23.418], [1.648, 0.119, 18.208], [5.968, 0.01, 20.12], [7.364, 6.826, 18.524], [3.608, 8.776, 23.416], [7.306, 0.024, 18.456], [10.15, 0.03, 23.78], [10.149, 7.028, 23.791], [8.857, 8.776, 23.414], [10.983, 8.96, 18.262], [11.525, 0.028, 22.313], [7.709, 3.527, 23.839], [4.859, 5.277, 21.831], [8.859, 1.779, 23.41], [4.899, 7.027, 23.786], [6.274, 0.028, 22.315], [7.711, 0.03, 23.839], [2.459, 3.526, 23.845], [4.595, 1.764, 19.619], [8.857, 5.276, 23.416], [6.022, 3.435, 20.146], [7.378, 3.516, 18.574], [2.462, 0.029, 23.839], [2.459, 7.03, 23.849], [7.709, 7.028, 23.842], [3.508, 3.586, 19.908], [3.556, 7.131, 19.442], [4.939, 10.118, 15.303], [6.271, 3.528, 22.314], [10.111, 8.774, 21.831], [8.751, 3.422, 19.997], [3.465, 5.04, 17.704], [2.137, 1.78, 22.026], [6.272, 7.026, 22.315], [11.223, 5.001, 18.137], [4.582, 5.344, 19.606], [8.709, 6.959, 20.034], [4.404, 7.465, 15.881], [7.786, -0.041, 16.405], [1.768, 7.078, 17.71], [4.436, 9.078, 16.578], [8.549, 5.24, 18.327], [11.279, 1.979, 18.278], [5.568, 9.031, 17.949], [2.83, 9.355, 17.094], [8.996, 1.867, 14.844], [2.462, -0.082, 12.369], [7.187, 8.653, 14.961], [3.712, 8.739, 13.453], [10.864, 0.316, 16.42], [10.651, 4.066, 15.118], [9.024, 3.567, 15.033], [4.642, 2.031, 15.921], [4.11, 5.754, 13.59], [8.778, 3.755, 10.162], [1.796, 4.579, 13.038], [9.271, 0.882, 16.319], [8.686, 1.732, 17.939]]}, "run_times": ["melt and quench of 2 cells with the learned potential PET-MAD, 64 runs (164 atoms): 3,518 to 6,139 s each on 4 vCPUs (AMD EPYC).", "r²SCAN relaxation, 128 runs (164 atoms): 112 to 991 s each on 16 vCPUs (AMD EPYC, Intel Xeon).", "HSE06 single point, 4 runs (164 atoms): 433 to 729 s each on 16 vCPUs (AMD EPYC, Intel Xeon)."]}